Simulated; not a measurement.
{"formula": "AgMg2GaTe4", "space_group": "I-42m", "property": "core-level binding energy in X-ray photoemission", "of": {"line": "Te 3d5/2"}, "method": {"name": "HSE06 without the valence electrons' spin–orbit coupling, with a core electron taken out of one atom in a supercell of 64 atoms, and the valence electrons relaxed (ΔSCF)", "program": "dft", "known_error": "In our tests without moments, this calculation in HSE06 put 15 measured lines of elements past Ti too low by 0.4 to 2.8 eV, so only differences between one element's crystals should be set against measurements."}, "notes": ["The hole leaves the supercell charged. The DFT code adds 0.24 eV for its periodic images, with the electrons' permittivity of 6.6 to 6.8 that it gives in r²SCAN.", "Counted from the valence band's top, an energy tells as much of that top as of the atom's charge, and a spectrum that is counted from the Fermi level would lie higher.", "If the valence band's top is mainly of the p states of Te, spin–orbit coupling would raise it, and the energy with it, by tenths of an eV.", "The energies are the calculation's own, with no measured line to set their scale. In the supercell, the DFT code's search for a lower state of the electrons was off. Satellites, vibrations and surfaces are left out.", "The remaining notes are on the crystal's structure and ground state.", "r²SCAN+rVV10 puts Cu's and Ag's filled d levels too high, so such a compound's gap is typically 0.6 to 1.1 eV too narrow, and can close.", "With spin–orbit coupling a gap in r²SCAN+rVV10 is usually too narrow, so it needn't be nearer the real one than the gap without."], "structure": {"cell": {"a": 6.403, "c": 12.398}, "sites": [["Ag", "2a", 0, 0, 0], ["Mg", "4d", 0, 0.5, 0.25], ["Ga", "2b", 0, 0, 0.5], ["Te", "8i", 0.2383, 0.2383, 0.3792]], "relaxed_in": "r²SCAN+rVV10", "starting_structure": "a calculated one from the Alexandria database"}, "values": {"binding_energy_from_the_valence_band_top_eV": 568.85, "counted_from": "the valence band's top"}, "ground_state": {"method": "r²SCAN+rVV10", "program": "dft", "energy_above_hull_meV_per_atom": 15, "magnetic_order": "none"}, "notes_on_the_results": {"notes": ["The same calculation in plain r²SCAN gives 571.83 eV. Part of that difference is the core's own, and alike in all of the element's crystals."]}, "run_times": {"this_property": ["HSE06 single point (8 atoms, 72 k-points): 20 s on 16 vCPUs (AMD EPYC).", "r²SCAN DFPT permittivity and Born charges with their ground state (8 atoms, 75 k-points, 7×7×7 k-mesh for the density and further k-points of its own for the field's response): 52 s on 16 vCPUs (Intel Xeon).", "pydefect, image-charge correction: 2 s on 4 vCPUs (Intel Xeon).", "HSE06 ΔSCF core-level binding energy from a ground state and a spin-polarised core-hole run (64 atoms, 9 k-points): 2.6 h on 32 vCPUs (Intel Xeon).", "r²SCAN+rVV10 single point (8 atoms, 72 k-points): 12 s on 4 vCPUs (AMD EPYC).", "r²SCAN single point (8 atoms, 72 k-points): 8 s on 4 vCPUs (AMD EPYC).", "r²SCAN ΔSCF core-level binding energy from a ground state and a spin-polarised core-hole run (64 atoms, 9 k-points): 5.3 min on 16 vCPUs (AMD EPYC).", "Together these used 85 vCPU-hours."]}}